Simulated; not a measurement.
{"formula": "YRh5In4", "space_group": "P4/mmm", "property": "orbital make-up of the electronic states", "method": {"name": "r²SCAN, with Löwdin's projections of the states", "program": "our DFT code", "known_error": "In our tests on 61 crystals, our DFT code and VASP agreed within 0.05 eV on a centre and 1 point on a share nine times in ten, but another choice of orbitals often changes a share by 10 to 60% of itself, and typically moves a centre by 0.1 eV, or by 0.3 for an early metal's d and 0.7 for a metal's p."}, "notes": ["Our DFT code projects the states on free atoms' orbitals, made orthogonal by Löwdin's method, and our own script averages over energy, so counts and shares are approximate.", "A shell's centre is the mean energy of the middle 80% of its filled states, over all its element's atoms, and its marks are the means around their 10% and 90% points. Its count includes its share of the bonds, so a formally empty shell has one too.", "Energies are from the Fermi level, and states are counted down to −12 eV, or −17 for Y 4d, In 5s and In 5p. A shell may have gaps between its marks, so its centre is a mean and needn't be a level. Weight in a distant band can pull a mark far out, and the centre too.", "Densities of states are of both spins, and are converged to about 5%, except beside narrow peaks and in dips. Those at the Fermi level are averaged over about 0.1 eV, so beside a steep edge they take in its tail.", "The rest of the states lies in shells that aren't named, such as most elements' outer s, or in no orbital, as between the atoms. Most metals' empty p shells aren't projected on, so their neighbours' counts and shares take in part of that weight.", "The d shell of Y is wide enough to take in part of the neighbours' states, so its weight in the filled states and at the Fermi level can be too high.", "These states are calculated without spin–orbit coupling, which would split In 5p."], "structure": {"cell": {"a": 3.278, "c": 15.928}, "sites": [["Y", "1a", 0, 0, 0], ["Rh", "1d", 0.5, 0.5, 0.5], ["Rh", "2h", 0.5, 0.5, 0.1098], ["Rh", "2h", 0.5, 0.5, 0.3046], ["In", "2g", 0, 0, 0.2061], ["In", "2g", 0, 0, 0.402]], "relaxed_in": "r²SCAN", "starting_structure": "a calculated one from the Alexandria database"}, "values": {"filled_shells": {"Y 4d": {"electrons_per_atom": 2.0, "centre_eV": -2.8, "lower_mark_eV": -4.5, "upper_mark_eV": -1.0}, "Rh 4d": {"electrons_per_atom": 8.5, "centre_eV": -2.51, "lower_mark_eV": -4.2, "upper_mark_eV": -1.3}, "In 5s": {"electrons_per_atom": 1.0, "centre_eV": -6.88, "lower_mark_eV": -9.0, "upper_mark_eV": -4.0}, "In 5p": {"electrons_per_atom": 2.0, "centre_eV": -4.04, "lower_mark_eV": -7.6, "upper_mark_eV": -1.3}}, "states_at_the_fermi_level_per_eV_per_atom": 0.55, "mean_states_per_eV_per_atom_in_ranges_from_the_fermi_level": {"−1.5 to 0 eV": 0.53, "−0.3 to 0 eV": 0.35, "0 to 0.3 eV": 0.52, "0 to 1.5 eV": 0.48}, "shares_at_the_fermi_level_percent": {"Rh 4d": 67, "In 5p": 18, "Y 4d": 6, "In 5s": 2, "the rest": 7}, "states_at_the_fermi_level_per_eV_per_atom_of_its_element": {"Y 4d": 0.33, "Rh 4d": 0.74, "In 5s": 0.024, "In 5p": 0.25}}, "ground_state": {"method": "r²SCAN", "program": "our DFT code", "energy_above_hull_meV_per_atom": 67, "magnetic_order": "none"}, "notes_on_the_results": {"notes": ["Within 1.5 eV of the Fermi level the density of states, per eV and atom and averaged over about 0.1 eV, is highest (1.75) at the lower end of that range. Within 1.5 eV of the Fermi level it is lowest (0.22) at −0.40 eV."]}, "run_times": {"this_property": ["Our DFT code, r²SCAN single point with density of states (10 atoms, 363 k-points, 2,000-point k-mesh for the density of states): 20 s on 16 vCPUs (AMD EPYC)."]}}